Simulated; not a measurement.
{"formula": "LaRhIn4", "space_group": "Cmcm", "property": "orbital make-up of the electronic states", "method": {"name": "r²SCAN, with Löwdin's projections of the states", "program": "our DFT code", "known_error": "In our tests on 61 crystals, our DFT code and VASP agreed within 0.05 eV on a centre and 1 point on a share nine times in ten, but another choice of orbitals often changes a share by 10 to 60% of itself, and typically moves a centre by 0.1 eV, or by 0.3 for an early metal's d and 0.7 for a metal's p."}, "notes": ["Our DFT code projects the states on free atoms' orbitals, made orthogonal by Löwdin's method, and our own script averages over energy, so counts and shares are approximate.", "A shell's centre is the mean energy of the middle 80% of its filled states, over all its element's atoms, and its marks are the means around their 10% and 90% points. Its count includes its share of the bonds, so a formally empty shell has one too.", "Energies are from the Fermi level, and states are counted down to −12 eV, or −17 for La 5d, In 5s and In 5p. A shell may have gaps between its marks, so its centre is a mean and needn't be a level. Weight in a distant band can pull a mark far out, and the centre too.", "Densities of states are of both spins, and are converged to about 5%, except beside narrow peaks and in dips. Those at the Fermi level are averaged over about 0.1 eV, so beside a steep edge they take in its tail.", "The rest of the states lies in shells that aren't named, such as most elements' outer s, or in no orbital, as between the atoms. Most metals' empty p shells aren't projected on, so their neighbours' counts and shares take in part of that weight.", "The d shell of La is wide enough to take in part of the neighbours' states, so its weight in the filled states and at the Fermi level can be too high.", "The f shell of La is empty in the free atom, so its count is mixed in from other states, and its weight in the filled states and at the Fermi level depends much on the projection.", "These states are calculated without spin–orbit coupling, which would split In 5p."], "values": {"filled_shells": {"La 5d": {"electrons_per_atom": 2.2, "centre_eV": -2.18, "lower_mark_eV": -6.0, "upper_mark_eV": -0.4}, "La 4f": {"electrons_per_atom": 0.1, "centre_eV": -1.34, "lower_mark_eV": -4.0, "upper_mark_eV": -0.2}, "Rh 4d": {"electrons_per_atom": 8.5, "centre_eV": -2.29, "lower_mark_eV": -3.8, "upper_mark_eV": -1.1}, "In 5s": {"electrons_per_atom": 1.1, "centre_eV": -5.59, "lower_mark_eV": -8.3, "upper_mark_eV": -2.2}, "In 5p": {"electrons_per_atom": 1.9, "centre_eV": -2.91, "lower_mark_eV": -6.9, "upper_mark_eV": -0.6}}, "states_at_the_fermi_level_per_eV_per_atom": 0.35, "mean_states_per_eV_per_atom_in_ranges_from_the_fermi_level": {"−1.5 to 0 eV": 0.6, "−0.3 to 0 eV": 0.37, "0 to 0.3 eV": 0.36, "0 to 1.5 eV": 0.46}, "shares_at_the_fermi_level_percent": {"In 5p": 44, "La 5d": 21, "Rh 4d": 17, "In 5s": 9, "La 4f": 5, "the rest": 4}, "states_at_the_fermi_level_per_eV_per_atom_of_its_element": {"La 5d": 0.44, "La 4f": 0.099, "Rh 4d": 0.36, "In 5s": 0.049, "In 5p": 0.23}}, "structure": {"cell": {"a": 4.561, "b": 17.164, "c": 7.283}, "sites": [["La", "4c", 0, 0.3791, 0.25], ["Rh", "4c", 0, 0.7244, 0.25], ["In", "4a", 0, 0, 0], ["In", "4c", 0, 0.5718, 0.25], ["In", "8f", 0, 0.1868, 0.0494]], "relaxed_in": "r²SCAN", "starting_structure": "a calculated one from the Alexandria database"}, "ground_state": {"method": "r²SCAN", "program": "our DFT code", "energy_above_hull_meV_per_atom": 0, "magnetic_order": "none"}, "notes_on_the_results": {"notes": ["Within 1.5 eV of the Fermi level the density of states, per eV and atom and averaged over about 0.1 eV, is highest (0.85) at the lower end of that range. Within 1.5 eV of the Fermi level it is lowest (0.33) at +0.60 eV."]}, "run_times": {"this_property": ["Our DFT code, r²SCAN single point with density of states (12 atoms, 320 k-points, 2,025-point k-mesh for the density of states): 52 s on 16 vCPUs (AMD EPYC)."]}}